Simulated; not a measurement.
{"material": "amorphous Al₀.₈Ge₀.₂O₁.₆ on 4H-SiC", "family": "amorphous insulators on GaN and silicon carbide", "design": {"channel": "4H-SiC", "host": "Al", "guest": "Ge", "share": 0.2, "nitrogen": 0}, "what": "one cell of amorphous Al₀.₈Ge₀.₂O₁.₆", "formula": "Al36Ge9O72", "method": "Quenched from the melt with the learned potential PET-MAD, which also gave the vibrations, and relaxed with its cell in r²SCAN (our DFT code). The gap with vibrations is from one snapshot, so its difference from the gap at rest is noisy. A gap is at Γ. It passes over one filled level for every 20 anions, and up to as many empty ones that are spread over fewer than ten atoms. Our DFT code is version 0.2.0, and VASP is version 6.6.1, in our patched build r10. PET-MAD gives forces in two ways, as the gradient of its energy and by a quicker direct prediction, which needn't agree with it. This cell was quenched with the gradient, and the glasses in the method's own check against measurements with the direct forces. The optical permittivity is from r²SCAN in VASP.", "check_against_measurements": {"summary": "Barriers for holes were compared with 18 photoemission values from three groups, mostly of simple oxides on GaN. A change of insulator within one group's values was 0.63 eV off, against 1.03 eV for predicting no change, but among the metal oxides alone it was hardly better than predicting no change. Barriers for electrons failed the same check (1.6 eV off, no better than no change), and oxynitrides, the interface's own dipole and the other properties are unchecked.", "properties": {"barrier for holes": {"bar": "missed, with an error in a change of 0.63 eV, where 0.5 was allowed and predicting no change gives 1.03", "least_change_taken_as_resolved": "0.65 eV"}}, "failed": {"barrier for electrons": "an error in a change of 1.63 eV, against a bar of 0.50 and 1.60 for predicting no change"}}, "known_limit": "Against 12 measured cases on GaN and SiC, ten of this method's conduction edges were within about 0.8 eV, as often high as low. MgO's was about 3 eV too low, and that of an oxide of Al and Ti 1.5 eV too high. So a change in the barrier for electrons between insulators was no better than predicting none.", "caveats": ["By our own rule, a cell is partly crystallised if its cations' strongest Bragg peak is over half a perfect crystal's. Glassy ones have 0.15 to 0.4 of it, and some lie between.", "The hybrid's gaps of these glasses can miss those of real films by about 2 eV either way. Silica's is 9.9 eV against a measured 8.9 (Afanas'ev and Stesmans, 2000), and MgO's barriers on GaN are 2.3 eV for holes and 0.1 for electrons, against a measured 1.2 and 2.8 (Supardan and colleagues, 2019)."], "quench_ps": 13.8, "partly_crystallised": false, "density_g_cm3": 3.228, "optical_permittivity_zz": 2.678, "gap_ev": {"r2scan": 3.929, "hse06": 5.09, "dielectric_dependent_pbe0": 7.134, "dielectric_dependent_pbe0_with_vibrations": 6.68}, "cations": {"Al": {"anions_around": 4.611, "median_bond_angstrom": 1.817}, "Ge": {"anions_around": 4.333, "median_bond_angstrom": 1.771}}, "largest_force_left_ev_angstrom": 0.024, "structure_from_learned_potential": {"lattice_angstrom": [[11.267, 0.0, 0.0], [0.0, 11.267, 0.0], [0.0, 0.0, 11.267]], "sites_fractional": [["O", 0.3079, 0.1046, 0.5807], ["Al", 0.455, 0.4323, 0.9366], ["O", 0.6825, 0.2322, 0.7632], ["O", 0.192, 0.9734, 0.1073], ["Al", 0.6016, 0.2601, 0.2537], ["O", 0.2124, 0.2502, 0.7787], ["Al", 0.8071, 0.1476, 0.9183], ["O", 0.8007, 0.7847, 0.849], ["O", 0.6837, 0.6175, 0.1743], ["Al", 0.2994, 0.9323, 0.9926], ["O", 0.3141, 0.3237, 0.4448], ["O", 0.4993, 0.7706, 0.4218], ["O", 0.3312, 0.7819, 0.9881], ["O", 0.716, 0.9563, 0.3998], ["O", 0.3705, 0.9292, 0.2408], ["O", 0.1035, 0.1524, 0.226], ["O", 0.4093, 0.6628, 0.687], ["O", 0.9883, 0.3672, 0.1293], ["Al", 0.9108, 0.027, 0.6717], ["Al", 0.0403, 0.2092, 0.5426], ["O", 0.5445, 0.308, 0.955], ["O", 0.8755, 0.0621, 0.815], ["O", 0.9144, 0.9781, 0.2599], ["O", 0.47, 0.5183, 0.5124], ["O", 0.1655, 0.5507, 0.0829], ["Al", 0.724, 0.5119, 0.2791], ["Ge", 0.786, 0.2693, 0.6525], ["O", 0.6043, 0.7966, 0.9936], ["Al", 0.3347, 0.1899, 0.703], ["Al", 0.6895, 0.7666, 0.1279], ["O", 0.0652, 0.39, 0.9046], ["Al", 0.4995, 0.5405, 0.6704], ["O", 0.9444, 0.512, 0.496], ["Al", 0.2267, 0.2314, 0.3228], ["Al", 0.5371, 0.2789, 0.7778], ["O", 0.4541, 0.9906, 0.0164], ["O", 0.2688, 0.7369, 0.2737], ["Al", 0.8867, 0.4495, 0.8385], ["O", 0.0476, 0.7586, 0.9294], ["Ge", 0.2581, 0.6569, 0.6995], ["O", 0.8785, 0.566, 0.9405], ["O", 0.8484, 0.7766, 0.0896], ["O", 0.6345, 0.6048, 0.628], ["Al", 0.2713, 0.2325, 0.9374], ["O", 0.6203, 0.4124, 0.2109], ["Al", 0.4655, 0.7227, 0.0187], ["O", 0.8877, 0.699, 0.3127], ["Al", 0.0795, 0.3296, 0.7489], ["O", 0.5278, 0.2935, 0.3899], ["Al", 0.5314, 0.551, 0.1711], ["Al", 0.0276, 0.0772, 0.3391], ["O", 0.1187, 0.3489, 0.5845], ["O", 0.3478, 0.1701, 0.0622], ["O", 0.4268, 0.5205, 0.2834], ["O", 0.6595, 0.0898, 0.9644], ["Al", 0.5749, 0.6448, 0.4849], ["Al", 0.4152, 0.7859, 0.2886], ["O", 0.0838, 0.5486, 0.2865], ["O", 0.8641, 0.6581, 0.6337], ["O", 0.0779, 0.7925, 0.1889], ["O", 0.5407, 0.1502, 0.1637], ["O", 0.4836, 0.5617, 0.0182], ["Al", 0.1849, 0.4884, 0.9373], ["Ge", 0.1131, 0.4295, 0.1815], ["O", 0.4133, 0.1754, 0.8427], ["O", 0.306, 0.3891, 0.9578], ["O", 0.1484, 0.16, 0.4374], ["Ge", 0.4262, 0.4185, 0.3992], ["O", 0.0135, 0.4809, 0.7317], ["O", 0.7642, 0.3491, 0.5141], ["Al", 0.4242, 0.1861, 0.4798], ["Al", 0.9887, 0.2788, 0.0012], ["Al", 0.9311, 0.8191, 0.2272], ["O", 0.1283, 0.1978, 0.9885], ["O", 0.5788, 0.8895, 0.6157], ["O", 0.8536, 0.434, 0.3052], ["O", 0.196, 0.969, 0.878], ["O", 0.5221, 0.0574, 0.4822], ["O", 0.4925, 0.4375, 0.7833], ["Al", 0.826, 0.2906, 0.3801], ["Al", 0.6084, 0.9542, 0.0219], ["Al", 0.1584, 0.6617, 0.1988], ["Ge", 0.4617, 0.9139, 0.5206], ["O", 0.051, 0.0547, 0.5928], ["O", 0.1276, 0.9523, 0.3704], ["O", 0.354, 0.1425, 0.3248], ["Ge", 0.1104, 0.8547, 0.8204], ["O", 0.9502, 0.2512, 0.6771], ["O", 0.6986, 0.5727, 0.4212], ["O", 0.7407, 0.1915, 0.2872], ["O", 0.7861, 0.1181, 0.5889], ["O", 0.9422, 0.1971, 0.4148], ["O", 0.3115, 0.8955, 0.4989], ["O", 0.4612, 0.2566, 0.6347], ["Al", 0.1972, 0.0147, 0.5077], ["Al", 0.777, 0.5323, 0.5832], ["Al", 0.9414, 0.5628, 0.3508], ["Al", 0.3983, 0.0803, 0.1896], ["O", 0.1842, 0.5956, 0.5726], ["O", 0.2279, 0.5744, 0.8236], ["O", 0.2072, 0.7996, 0.7136], ["O", 0.6831, 0.9262, 0.1616], ["O", 0.9258, 0.1312, 0.0424], ["O", 0.8598, 0.3058, 0.9111], ["O", 0.7901, 0.4336, 0.7124], ["Al", 0.7569, 0.0231, 0.2733], ["Al", 0.6866, 0.9926, 0.5448], ["O", 0.4973, 0.7189, 0.1761], ["O", 0.8084, 0.9102, 0.6176], ["Al", 0.5028, 0.1611, 0.9983], ["Ge", 0.8977, 0.717, 0.9497], ["Al", 0.2045, 0.8901, 0.2467], ["Al", 0.0794, 0.0886, 0.0856], ["Ge", 0.8516, 0.7906, 0.7022], ["Ge", 0.0663, 0.4985, 0.5878], ["O", 0.9885, 0.8752, 0.7249], ["O", 0.2334, 0.356, 0.2302]]}, "structure_after_r2scan": {"lattice_angstrom": [[11.658, -0.151, 0.038], [-0.151, 10.232, -0.436], [0.038, -0.436, 11.997]], "sites_fractional": [["O", 0.2958, 0.1406, 0.5506], ["Al", 0.4564, 0.4211, 0.9416], ["O", 0.6213, 0.197, 0.7013], ["O", 0.184, 0.9504, 0.0838], ["Al", 0.6, 0.2732, 0.2792], ["O", 0.1967, 0.2496, 0.7714], ["Al", 0.8146, 0.1445, 0.9092], ["O", 0.8091, 0.8346, 0.8627], ["O", 0.6891, 0.646, 0.223], ["Al", 0.3436, 0.9402, 0.0358], ["O", 0.2973, 0.4135, 0.4346], ["O", 0.4773, 0.8148, 0.3741], ["O", 0.3613, 0.7761, 0.9874], ["O", 0.7147, 0.9199, 0.3943], ["O", 0.3614, 0.9589, 0.1934], ["O", 0.063, 0.147, 0.1877], ["O", 0.3967, 0.634, 0.7264], ["O", 0.982, 0.3714, 0.1263], ["Al", 0.9172, 0.0419, 0.6439], ["Al", 0.0437, 0.2094, 0.5235], ["O", 0.5349, 0.2759, 0.9424], ["O", 0.8226, 0.111, 0.7647], ["O", 0.9118, 0.9564, 0.2711], ["O", 0.4667, 0.5758, 0.5181], ["O", 0.181, 0.4958, 0.0873], ["Al", 0.7539, 0.549, 0.3201], ["Ge", 0.7623, 0.2381, 0.6678], ["O", 0.6378, 0.7703, 0.9957], ["Al", 0.3132, 0.2273, 0.6792], ["Al", 0.6873, 0.7712, 0.1393], ["O", 0.0457, 0.3808, 0.8883], ["Al", 0.4777, 0.5004, 0.6721], ["O", 0.9881, 0.533, 0.4882], ["Al", 0.2521, 0.2732, 0.3619], ["Al", 0.52, 0.2555, 0.7908], ["O", 0.5022, 0.9755, 0.0075], ["O", 0.2745, 0.7334, 0.2324], ["Al", 0.8914, 0.4476, 0.8379], ["O", 0.0307, 0.8176, 0.94], ["Ge", 0.2559, 0.6661, 0.7486], ["O", 0.8784, 0.5854, 0.9264], ["O", 0.8474, 0.7737, 0.0987], ["O", 0.6206, 0.5712, 0.6552], ["Al", 0.2663, 0.1943, 0.9061], ["O", 0.6419, 0.4266, 0.2415], ["Al", 0.4907, 0.7133, 0.0163], ["O", 0.8953, 0.6477, 0.3025], ["Al", 0.0708, 0.3227, 0.7358], ["O", 0.5217, 0.3234, 0.4069], ["Al", 0.5559, 0.5547, 0.1889], ["Al", 0.0289, 0.0807, 0.3155], ["O", 0.128, 0.3511, 0.5889], ["O", 0.3488, 0.1251, 0.03], ["O", 0.4372, 0.5364, 0.2761], ["O", 0.6885, 0.096, 0.9757], ["Al", 0.5976, 0.6664, 0.5379], ["Al", 0.4112, 0.8092, 0.2492], ["O", 0.1106, 0.4851, 0.2835], ["O", 0.851, 0.6419, 0.6714], ["O", 0.0724, 0.7472, 0.1896], ["O", 0.5119, 0.1951, 0.1721], ["O", 0.5064, 0.5412, 0.0401], ["Al", 0.1843, 0.4602, 0.9412], ["Ge", 0.1246, 0.3357, 0.1582], ["O", 0.3871, 0.1649, 0.7936], ["O", 0.3126, 0.3694, 0.9388], ["O", 0.1383, 0.1842, 0.4061], ["Ge", 0.4325, 0.4702, 0.403], ["O", 0.0003, 0.4765, 0.7225], ["O", 0.7638, 0.349, 0.5408], ["Al", 0.4361, 0.2019, 0.4884], ["Al", 0.9755, 0.2905, 0.9945], ["Al", 0.9314, 0.7839, 0.2276], ["O", 0.1427, 0.241, 0.0179], ["O", 0.5743, 0.8389, 0.57], ["O", 0.8475, 0.4136, 0.3371], ["O", 0.1547, 0.045, 0.8956], ["O", 0.5233, 0.0619, 0.5071], ["O", 0.4989, 0.4292, 0.8026], ["Al", 0.8129, 0.2756, 0.4115], ["Al", 0.6471, 0.9444, 0.0149], ["Al", 0.166, 0.6122, 0.2], ["Ge", 0.4505, 0.9057, 0.4968], ["O", 0.0583, 0.036, 0.5506], ["O", 0.1421, 0.9562, 0.3379], ["O", 0.3644, 0.1588, 0.3504], ["Ge", 0.1009, 0.8971, 0.8318], ["O", 0.9669, 0.2182, 0.6584], ["O", 0.7104, 0.5937, 0.4618], ["O", 0.7184, 0.178, 0.3163], ["O", 0.7868, 0.1086, 0.5578], ["O", 0.9384, 0.1884, 0.4108], ["O", 0.3028, 0.8932, 0.5124], ["O", 0.4249, 0.3283, 0.6177], ["Al", 0.1985, 0.0114, 0.4812], ["Al", 0.7576, 0.5103, 0.6152], ["Al", 0.9735, 0.5135, 0.3451], ["Al", 0.3646, 0.1421, 0.1987], ["O", 0.1775, 0.6337, 0.6225], ["O", 0.1948, 0.58, 0.8517], ["O", 0.2259, 0.8329, 0.7765], ["O", 0.6923, 0.9446, 0.1604], ["O", 0.9456, 0.1128, 0.9836], ["O", 0.8443, 0.3157, 0.9252], ["O", 0.783, 0.4033, 0.7362], ["Al", 0.7603, 0.0073, 0.2882], ["Al", 0.6905, 0.9651, 0.5319], ["O", 0.5176, 0.7427, 0.1623], ["O", 0.8066, 0.8974, 0.6194], ["Al", 0.5193, 0.1472, 0.0241], ["Ge", 0.8924, 0.748, 0.9569], ["Al", 0.1869, 0.8739, 0.2114], ["Al", 0.0874, 0.0745, 0.0436], ["Ge", 0.8523, 0.8007, 0.7212], ["Ge", 0.0729, 0.5144, 0.5985], ["O", 0.9876, 0.9044, 0.73], ["O", 0.2589, 0.2815, 0.2147]]}, "run_times": ["r²SCAN and HSE06 on the channel's crystal in our DFT code (8 atoms): 8 s on 16 vCPUs (Intel Xeon).", "melt and quench of the insulator on the channel with PET-MAD, 10 runs (297 atoms): 915 to 1,976 s each on 16 vCPUs (AMD EPYC, Intel Xeon).", "r²SCAN relaxation of the stack in our DFT code, 10 runs (393 atoms): 153 to 537 s each on 16 vCPUs (AMD EPYC, Intel Xeon).", "melt, quench and vibrations of the glass with PET-MAD, on its energy's gradient, 6 runs (117 atoms): 3,536 to 3,741 s each on 4 vCPUs (AMD EPYC).", "r²SCAN relaxation of the glass in our DFT code, 6 runs (117 atoms): 115 to 601 s each on 16 vCPUs (AMD EPYC, Intel Xeon).", "levels of the glass in our DFT code, once with HSE06 and twice with dielectric-dependent PBE0, 6 runs (117 atoms): 158 to 299 s each on 16 vCPUs (AMD EPYC, Intel Xeon)."]}